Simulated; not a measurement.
{"formula": "ScPt9Sb2", "space_group": "P4/mmm", "property": "relaxed structure and formation energy", "method": {"name": "r²SCAN", "program": "our DFT code", "known_error": "On alloys and other crystals with few anions or none in our tests, it missed measured formation enthalpies by 0.05 eV per atom and volumes by 1.5% on average. Its competing phases and elements may have used any of our builds. Put on one zero, their energies agreed within 0.13 meV per atom in nine of ten, but about one magnetic run in fifty ended in another state."}, "notes": ["A learned potential took the relaxation's first steps, and DFT finished it. No distortion of lower symmetry was looked for, except any that an order of spins or orbitals brings, so the crystal may be unstable against one.", "The values with spin–orbit coupling rest on a further run, with no atom moved. All the others leave it out. In our tests on six compounds, our DFT code and VASP differed by 0.01 eV per atom on average in the coupling's effect on the formation energy.", "The hull is built from a list of measured and predicted phases of these elements, in the same method. Most of those were relaxed by a learned potential and then loosely by DFT, which in a few left the potential's cell as it was.", "In our tests the cohesive energies of 22 transition metals missed by 0.4 eV per atom on average, and a compound carries its elements' errors in proportion.", "The states at the Fermi level are averaged over about 0.1 eV.", "A label such as Pt1 counts that element's sites, in the structure's order.", "The formation energy is relative to hcp Sc (ferromagnetic in r²SCAN, unlike the real metal; the moments lower that metal by about 40 meV per Sc atom), fcc Pt and rhombohedral Sb.", "Our list of phases has no other structure of this formula, so none was compared."], "values": {"formation_energy_eV_per_atom": -0.472, "energy_above_hull_meV_per_atom": 93, "cohesive_energy_eV_per_atom": 5.49, "band_gap_eV": 0.0, "states_at_fermi_level_per_eV_per_atom": 0.42, "unenhanced_sommerfeld_coefficient_mJ_per_K2_per_mol_of_atoms": 0.99, "density_g_per_cm3": 17.31, "volume_Å3_per_atom": 16.34, "magnetic_order": "none", "formation_energy_with_spin_orbit_eV_per_atom": -0.434, "band_gap_with_spin_orbit_eV": 0.0, "states_at_fermi_level_with_spin_orbit_per_eV_per_atom": 0.42, "dimensions_of_bonding": 3, "is_polar": false, "nearest_neighbours_Å": {"Pt–Pt": 2.82, "Sc–Pt": 2.82, "Pt–Sb": 2.83}, "neighbours": {"Sc": "12 Pt (8 at 2.82 and 4 at 2.84 Å) [cuboctahedron]", "Pt1": "8 Pt at 2.82 Å and 4 Sc at 2.84 Å [cuboctahedron]", "Pt2": "8 Pt at 2.84 Å and 4 Sb at 2.90 Å [cuboctahedron]", "Pt3": "8 Pt (4 at 2.84 and 4 at 2.90 Å) and 4 Sb at 2.84 Å [cuboctahedron]", "Pt4": "2 Sc at 2.82 Å, 8 Pt (2 at 2.82, 4 at 2.84 and 2 at 2.90 Å) and 2 Sb at 2.83 Å [cuboctahedron]", "Sb": "12 Pt (4 at 2.83, 4 at 2.84 and 4 at 2.90 Å) [cuboctahedron]"}, "shortest_distances_of_other_pairs_Å": {"Sc–Sb": 3.98}, "lowest_mixture_of_other_formulas": [{"formula": "ScPt5Sb", "space_group": "P4/mmm", "share_of_atoms": 0.583, "formation_energy_eV_per_atom": -0.818, "structure_is_by_analogy": true}, {"formula": "Pt5Sb2", "space_group": "Cmcm", "share_of_atoms": 0.292, "formation_energy_eV_per_atom": -0.302, "structure_is_by_analogy": true}, {"formula": "Pt", "share_of_atoms": 0.125}], "energy_above_that_mixture_meV_per_atom": 93}, "structure": {"cell": {"a": 4.019, "c": 12.142}, "sites": [["Sc", "1a", 0, 0, 0], ["Pt", "1c", 0.5, 0.5, 0], ["Pt", "2e", 0, 0.5, 0.5], ["Pt", "2h", 0.5, 0.5, 0.3347], ["Pt", "4i", 0, 0.5, 0.163], ["Sb", "2g", 0, 0, 0.3275]], "relaxed_in": "r²SCAN", "before_relaxation": {"source": "a calculated one from the Alexandria database", "space_group": "P4/mmm", "cell": {"a": 4.047, "c": 12.272}, "sites": [["Sc", "1a", 0, 0, 0], ["Pt", "1c", 0.5, 0.5, 0], ["Pt", "2e", 0, 0.5, 0.5], ["Pt", "2h", 0.5, 0.5, 0.3335], ["Pt", "4i", 0, 0.5, 0.1619], ["Sb", "2g", 0, 0, 0.3277]]}}, "notes_on_the_results": {"notes": ["No lower state came from starting with parallel spins."]}, "run_times": {"relaxation_and_ground_state": ["The learned potential PET-MAD, first guess at the structure, which DFT may not use (12 atoms): 11 s on 4 vCPUs (AMD EPYC).", "Our DFT code, r²SCAN single point, 5 runs (12 atoms): from 13 s (144 k-points, light settings) to 33 s (432 k-points) on 4 vCPUs (Intel Xeon), summing to 2.1 min.", "Our DFT code, r²SCAN relaxation (12 atoms, 243 k-points, 5 steps): 21 s on 16 vCPUs (Intel Xeon).", "Our DFT code, r²SCAN single point with band energies (12 atoms, 256 k-points, bands at 115 k-points): 24 s on 16 vCPUs (Intel Xeon).", "Our DFT code, r²SCAN single point with density of states (12 atoms, 147 k-points, 1,176-point k-mesh for the density of states): 17 s on 16 vCPUs (Intel Xeon).", "Our DFT code, r²SCAN+SOC single point with density of states (12 atoms, 147 k-points, 1,176-point k-mesh for the density of states): 73 s on 16 vCPUs (Intel Xeon).", "Together these used 45 vCPU-minutes."]}}